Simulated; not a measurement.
{"material": "amorphous SiO₂/largely crystalline HfO₂ with an oxide layer of 75% Yb and 25% Mg", "family": "dipole layers between amorphous silica and largely crystalline hafnia", "design": {"dopant": "Mg", "codopant": "Yb", "share": 75}, "added_cations_1e14_per_cm2": {"Mg": 1.81, "Yb": 5.44}, "method": "Learned potentials made this structure. NEP89 quenched the two films, and PET-MAD relaxed them, and then, with every mass set to 25 u, melted the middle of the stack at 5000 K, held it at 3200 K for 4.5 ps, cooled it to 1400 K in 9 ps and then to 100 K, and relaxed it. r²SCAN in VASP at 420 eV (PAW, Γ point, dipole correction) then relaxed it for up to 12 steps, towards 0.12 eV/Å. Atoms tagged 0 stayed where the potentials put them, and those tagged 2 moved as one body. A threshold shift is the vacuum step of a blank, which is the same stack with a layer of HfO₂, less this stack's. The learned potential is poor for open 4f shells, so it melted Lu in place of Yb, and only the DFT relaxation tells the two apart. There Yb is trivalent, with its 4f electrons held in the core, so their levels are left out of the gap. Our DFT code has no PAW file of Eu, Gd or Yb with 4f in the core, so VASP calculated these cells. The undoped ones are our DFT code's.", "check_against_measurements": "This method missed its check: for six elements, differences between mean shifts were 0.32 V off, where 0.25 was allowed and predicting no change gives 0.44. That supports a large change's direction, and not its size. The other quantities are unchecked. No measured shift was compared for Yb.", "limits": "There is no silicon channel, gate metal or fixed charge, and the layer was put at the interface by hand. The potentials have no explicit long-range electrostatics. PET-MAD's energies favour large dipoles more than r²SCAN's do, so it probably exaggerates differences between layers. The slab's free faces can set its gap. The melt's height is fixed by an assumed volume for each oxide, which the added thickness mostly repeats.", "note": "This is one small glass. Its step scatters from glass to glass by 0.6 to 1.2 V, depending on the layer, so only the mean of many is a prediction. A state's shares are of its weight inside VASP's PAW spheres, and another division would give other shares.", "zero_of_the_shifts": "The blank only adds HfO₂ to HfO₂, which should shift nothing, yet its vacuum step lies 0.26 ± 0.05 V from that of the stack with no layer, for an unknown cause. So the zero of these shifts is unsure by about that much, and those from the blank were mostly more negative than the measured ones.", "threshold_shift_of_all_cells_V": {"mean": -0.277, "standard_error": 0.067, "cells": 126, "mean_from_the_stack_with_no_layer": -0.003}, "r2SCAN": {"vacuum_step_hafnia_less_silica_eV": -1.115, "slab_gap_eV": 4.456, "highest_filled_state_shares": {"O": 0.91, "Si": 0.0, "Hf": 0.0, "Yb": 0.09, "Mg": 0.0}, "lowest_empty_state_shares": {"O": 0.14, "Si": 0.0, "Hf": 0.85, "Yb": 0.0, "Mg": 0.0}, "threshold_shift_V": -0.503, "largest_force_left_eV_per_angstrom": 0.908, "dopants": {"Mg": {"effective_coordination_number": 4.9, "oxygen_bond_angstrom": 2.093, "share_of_its_oxygens_on_Si": 0.22, "share_of_its_oxygens_on_Hf": 0.78}, "Yb": {"effective_coordination_number": 4.89, "oxygen_bond_angstrom": 2.165, "share_of_its_oxygens_on_Si": 0.7, "share_of_its_oxygens_on_Hf": 0.3}}, "Si_O_Si_bridges": 39, "oxygens_on_one_Si": 18, "O_O_bonds": 0}, "structure_from_the_learned_potentials": {"cell_angstrom": [10.5, 10.5, 29.0], "elements": "O O O O O O Si Si O Si Si O Si Si O O O Si O O O O O Si O Si O O O O O O Si O O Si Si Si O Si O O O O Si O O O Si O O Si Si Si O Si O O O Si O Si O O O Si O O O Si O O O Hf O Hf O O Hf O O O O O Hf Hf O O O O O O Hf O Hf O O O O Hf O O O O O O Hf Hf Hf Hf O O Hf O O O Hf Hf O O O Hf O O O Hf Hf Hf O Hf O O O Hf Hf O O Hf O O O O O Hf Yb O O O Yb O Mg O Yb O O O Yb O Yb Yb Mg O O", "tags": "0100101101011100000011111000011001011101100101010000111000100011111111112112211222121222121121121111222111121211222221222121222221211211121121111111111111111111111", "positions_angstrom": [[6.141, 8.973, 7.494], [2.574, 1.393, 13.291], [9.391, 1.949, 9.254], [10.166, 5.298, 6.448], [0.94, 7.702, 10.013], [6.963, 2.756, 8.607], [8.334, 3.208, 9.401], [8.294, 4.361, 15.28], [1.742, 6.793, 5.676], [4.467, 8.788, 10.692], [8.683, 5.002, 7.054], [6.454, 1.279, 12.662], [2.42, 1.098, 14.891], [10.5, 2.61, 14.806], [5.403, 3.307, 6.649], [3.148, 7.397, 7.853], [1.824, 9.548, 8.177], [3.17, 6.574, 6.448], [3.683, 3.306, 8.627], [4.172, 9.455, 9.244], [5.749, 9.415, 11.481], [2.736, 8.057, 13.96], [7.702, 9.594, 13.352], [3.059, 3.922, 10.063], [4.628, 7.207, 10.422], [0.199, 6.823, 6.198], [8.494, 9.266, 6.77], [4.538, 7.1, 5.72], [6.724, 8.22, 5.199], [8.392, 5.945, 15.562], [1.606, 10.265, 15.146], [7.877, 6.436, 6.833], [0.592, 8.653, 8.764], [1.955, 5.129, 9.823], [10.077, 9.801, 9.248], [9.038, 0.454, 9.697], [2.083, 8.307, 12.501], [4.8, 7.518, 16.279], [7.638, 0.006, 9.008], [6.243, 10.21, 12.845], [1.934, 7.823, 17.643], [3.407, 5.007, 6.7], [8.854, 4.558, 8.628], [10.178, 5.773, 11.159], [5.357, 8.448, 6.137], [8.958, 0.36, 11.297], [4.016, 9.436, 6.479], [0.344, 2.77, 13.156], [8.147, 7.855, 5.988], [7.968, 3.675, 6.369], [6.979, 1.038, 6.661], [7.304, 10.127, 7.482], [2.001, 2.778, 12.656], [5.327, 5.762, 10.137], [6.129, 7.668, 15.46], [4.506, 4.257, 7.616], [0.11, 7.644, 7.6], [5.345, 5.358, 8.529], [5.113, 9.936, 13.983], [3.329, 9.028, 7.928], [9.567, 7.525, 5.22], [6.842, 2.643, 6.997], [8.211, 3.357, 10.996], [5.085, 5.073, 18.188], [2.306, 2.832, 11.039], [4.959, 10.337, 15.538], [4.328, 4.629, 10.804], [3.125, 9.074, 11.555], [6.772, 5.812, 10.761], [1.123, 6.212, 10.707], [0.625, 8.937, 12.622], [8.537, 7.17, 13.086], [10.304, 3.452, 23.799], [3.267, 9.191, 18.494], [6.704, 7.74, 19.909], [10.302, 10.143, 22.274], [5.053, 9.025, 21.986], [6.83, 5.167, 20.044], [5.065, 6.48, 19.652], [5.052, 6.303, 21.787], [5.053, 3.773, 21.977], [6.801, 3.454, 23.797], [3.366, 2.4, 19.965], [8.552, 9.028, 21.981], [5.109, 1.291, 19.693], [6.803, 4.892, 22.267], [10.305, 6.259, 23.739], [10.3, 1.01, 23.751], [8.697, 5.102, 18.2], [1.552, 9.023, 21.982], [8.146, 7.723, 17.861], [3.245, 5.112, 20.032], [1.552, 7.551, 23.371], [3.247, 10.401, 20.175], [6.797, 3.839, 18.301], [8.554, 3.778, 21.985], [3.805, 6.362, 15.872], [3.296, 7.655, 19.832], [10.351, 5.148, 20.182], [6.827, 9.186, 18.384], [5.06, 1.052, 21.79], [8.553, 6.305, 21.784], [3.3, 8.699, 23.801], [6.888, 10.398, 20.104], [10.297, 7.54, 19.236], [1.604, 10.338, 18.185], [3.372, 3.752, 18.513], [1.553, 2.304, 23.376], [8.448, 6.591, 19.617], [5.052, 7.552, 23.374], [6.861, 2.425, 19.777], [0.976, 6.48, 15.219], [10.305, 4.89, 22.268], [3.303, 6.256, 23.743], [1.557, 6.3, 21.785], [10.301, 8.7, 23.798], [3.303, 10.137, 22.273], [1.598, 8.385, 15.7], [6.802, 6.26, 23.742], [6.803, 8.701, 23.8], [8.554, 1.058, 21.79], [1.539, 1.198, 19.69], [1.555, 3.771, 21.981], [5.096, 7.736, 17.91], [3.304, 3.45, 23.798], [3.304, 4.889, 22.268], [8.552, 7.555, 23.369], [5.054, 2.306, 23.372], [3.305, 1.008, 23.742], [8.625, 1.192, 19.68], [1.549, 1.051, 21.793], [6.431, 10.492, 16.228], [3.996, 9.06, 16.195], [6.803, 10.143, 22.275], [10.327, 3.762, 18.642], [10.271, 10.386, 20.085], [5.031, 2.623, 18.069], [8.553, 2.305, 23.376], [1.436, 2.285, 15.483], [10.321, 2.399, 20.082], [6.807, 1.01, 23.75], [1.586, 2.728, 18.234], [8.747, 2.51, 18.055], [1.521, 6.532, 19.569], [8.073, 8.037, 14.944], [3.882, 1.072, 15.638], [9.916, 3.922, 15.646], [8.097, 3.994, 13.712], [8.329, 5.352, 12.002], [7.267, 3.528, 16.241], [8.007, 1.355, 16.448], [5.009, 10.282, 18.376], [2.65, 5.873, 14.178], [2.015, 6.677, 12.041], [2.655, 4.021, 13.372], [8.466, 10.436, 18.012], [10.071, 6.401, 16.827], [1.239, 5.247, 18.021], [9.22, 8.767, 11.958], [8.362, 1.977, 12.69], [10.226, 9.315, 18.216], [9.236, 1.582, 14.832], [10.102, 8.501, 16.201]]}, "structure_after_r2SCAN": {"cell_angstrom": [10.5, 10.5, 29.0], "elements": "O O O O O O Si Si O Si Si O Si Si O O O Si O O O O O Si O Si O O O O O O Si O O Si Si Si O Si O O O O Si O O O Si O O Si Si Si O Si O O O Si O Si O O O Si O O O Si O O O Hf O Hf O O Hf O O O O O Hf Hf O O O O O O Hf O Hf O O O O Hf O O O O O O Hf Hf Hf Hf O O Hf O O O Hf Hf O O O Hf O O O Hf Hf Hf O Hf O O O Hf Hf O O Hf O O O O O Hf Yb O O O Yb O Mg O Yb O O O Yb O Yb Yb Mg O O", "tags": "0100101101011100000011111000011001011101100101010000111000100011111111112112211222121222121121121111222111121211222221222121222221211211121121111111111111111111111", "positions_angstrom": [[6.141, 8.973, 7.494], [2.476, 1.277, 13.184], [9.391, 1.949, 9.254], [10.166, 5.298, 6.448], [0.866, 7.682, 10.017], [6.963, 2.756, 8.607], [8.331, 3.206, 9.402], [8.313, 4.316, 15.265], [1.742, 6.793, 5.676], [4.466, 8.764, 10.676], [8.683, 5.002, 7.054], [6.442, 1.177, 12.662], [2.351, 0.959, 14.785], [10.489, 2.541, 14.739], [5.403, 3.307, 6.649], [3.148, 7.397, 7.853], [1.824, 9.548, 8.177], [3.17, 6.574, 6.448], [3.683, 3.306, 8.627], [4.172, 9.455, 9.244], [5.775, 9.35, 11.439], [2.76, 8.03, 13.915], [7.727, 9.479, 13.306], [3.064, 3.908, 10.052], [4.609, 7.18, 10.411], [0.199, 6.823, 6.198], [8.494, 9.266, 6.77], [4.538, 7.1, 5.72], [6.724, 8.22, 5.199], [8.516, 5.902, 15.502], [1.565, 10.119, 15.075], [7.877, 6.436, 6.833], [0.592, 8.653, 8.764], [1.996, 5.142, 9.78], [10.077, 9.801, 9.248], [9.038, 0.456, 9.698], [2.078, 8.299, 12.476], [4.994, 7.503, 16.225], [7.638, 0.006, 9.008], [6.265, 10.101, 12.83], [2.128, 7.469, 17.554], [3.407, 5.007, 6.7], [8.854, 4.558, 8.628], [10.206, 5.646, 11.105], [5.357, 8.448, 6.137], [8.943, 0.34, 11.293], [4.016, 9.436, 6.479], [0.305, 2.745, 13.096], [8.147, 7.855, 5.988], [7.968, 3.675, 6.369], [6.979, 1.038, 6.661], [7.304, 10.127, 7.482], [1.957, 2.706, 12.599], [5.329, 5.747, 10.14], [6.495, 7.969, 15.841], [4.506, 4.257, 7.616], [0.11, 7.644, 7.6], [5.345, 5.358, 8.529], [5.127, 9.76, 13.94], [3.329, 9.028, 7.928], [9.567, 7.525, 5.22], [6.842, 2.643, 6.997], [8.172, 3.31, 10.997], [5.098, 4.816, 18.125], [2.276, 2.82, 10.992], [4.964, 10.32, 15.459], [4.336, 4.605, 10.812], [3.116, 9.06, 11.524], [6.775, 5.816, 10.778], [1.125, 6.179, 10.677], [0.607, 8.902, 12.573], [8.644, 7.118, 13.018], [10.37, 3.163, 23.692], [3.363, 8.885, 18.467], [6.764, 7.421, 19.81], [10.368, 9.854, 22.167], [5.119, 8.735, 21.88], [6.91, 4.876, 19.939], [5.126, 6.196, 19.578], [5.118, 6.013, 21.681], [5.119, 3.484, 21.871], [6.867, 3.164, 23.69], [3.397, 2.089, 19.878], [8.618, 8.739, 21.874], [5.157, 1.021, 19.601], [6.868, 4.602, 22.161], [10.371, 5.97, 23.632], [10.366, 0.72, 23.644], [8.831, 4.881, 18.106], [1.618, 8.734, 21.875], [8.373, 7.55, 17.926], [3.315, 4.809, 19.976], [1.618, 7.261, 23.264], [3.296, 10.118, 20.089], [6.809, 3.59, 18.25], [8.619, 3.489, 21.878], [4.271, 6.292, 15.499], [3.376, 7.369, 19.817], [10.43, 4.835, 20.095], [6.897, 8.862, 18.342], [5.126, 0.763, 21.683], [8.618, 6.016, 21.678], [3.366, 8.41, 23.694], [6.979, 10.088, 20.025], [10.463, 7.217, 19.17], [1.667, 9.976, 18.093], [3.385, 3.46, 18.461], [1.618, 2.015, 23.269], [8.573, 6.301, 19.53], [5.118, 7.263, 23.267], [6.908, 2.125, 19.692], [1.231, 6.34, 15.182], [10.371, 4.6, 22.161], [3.369, 5.967, 23.636], [1.623, 6.011, 21.678], [10.367, 8.411, 23.691], [3.368, 9.848, 22.166], [1.738, 8.267, 15.706], [6.868, 5.97, 23.635], [6.869, 8.412, 23.693], [8.62, 0.768, 21.683], [1.575, 0.873, 19.578], [1.62, 3.482, 21.874], [5.079, 7.49, 17.89], [3.37, 3.161, 23.691], [3.37, 4.6, 22.161], [8.618, 7.266, 23.263], [5.12, 2.016, 23.265], [3.371, 0.719, 23.636], [8.651, 0.919, 19.576], [1.615, 0.762, 21.686], [6.364, 10.738, 16.1], [4.065, 8.961, 16.156], [6.869, 9.854, 22.168], [10.383, 3.471, 18.571], [10.305, 10.091, 19.978], [5.071, 2.377, 18.027], [8.619, 2.016, 23.27], [1.402, 2.155, 15.406], [10.357, 2.082, 19.967], [6.873, 0.721, 23.643], [1.622, 2.394, 18.166], [8.758, 2.287, 17.978], [1.654, 6.23, 19.51], [8.37, 7.977, 14.903], [3.813, 0.98, 15.503], [9.932, 3.84, 15.62], [8.099, 3.944, 13.698], [8.358, 5.292, 11.984], [7.275, 3.525, 16.221], [8.027, 1.193, 16.384], [5.096, 9.995, 18.33], [2.863, 5.816, 14.005], [2.025, 6.667, 11.992], [2.644, 3.911, 13.35], [8.464, 10.199, 17.891], [10.305, 6.122, 16.758], [1.391, 4.905, 17.975], [9.223, 8.716, 11.839], [8.324, 1.916, 12.694], [10.182, 8.999, 18.176], [9.224, 1.517, 14.773], [10.244, 8.259, 16.17]]}, "run_times": ["melt and quench of 2 cells with the learned potential PET-MAD, 64 runs (163 atoms): 2,110 to 5,695 s each on 4 vCPUs (AMD EPYC, Intel Xeon).", "r²SCAN relaxation in VASP, 128 runs (163 atoms): 940 to 15,876 s each on 16 vCPUs (AMD EPYC, Intel Xeon).", "HSE06 single point in VASP, 4 runs (163 atoms): 1,570 to 2,206 s each on 16 vCPUs (AMD EPYC)."]}